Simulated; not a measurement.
{"formula": "Ti3Rh5Pd", "space_group": "P6_3/mcm", "property": "Bader charges", "method": {"name": "r²SCAN, with Bader's analysis of the density", "program": "our DFT code", "known_error": "In our tests on over 100 crystals, our DFT code's and VASP's mean charges of an element differed by 0.01 e in the median, and by about 0.3 e at most, in perchlorates, where our DFT code's match a calculation with all the electrons."}, "notes": ["Sites are numbered by element in the order of the structure's list, and are given only where an element's atoms differ by 0.05 e or more.", "A Bader charge is not an oxidation state: in a salt it's usually smaller, and in an alloy it also counts how the atoms share the space.", "Our own script averages the atoms' charges, and gives any maximum of the density on a bond between two like atoms of a non-metal or metalloid to those atoms.", "Electrons between the atoms, as in an electride, count as an atom's unless the density has a maximum there."], "structure": {"cell": {"a": 7.461, "c": 5.376}, "sites": [["Ti", "6g", 0.344, 0, 0.25], ["Rh", "4d", "1/3", "2/3", 0], ["Rh", "6g", 0.6705, 0, 0.25], ["Pd", "2b", 0, 0, 0]], "relaxed_in": "r²SCAN", "starting_structure": "a calculated one from the Alexandria database"}, "values": {"mean_charges_e": {"Ti": 1.53, "Rh": -0.81, "Pd": -0.55}, "charges_of_unlike_sites_e": {"Rh1": -0.67, "Rh2": -0.9}, "mean_basin_volumes_Å3": {"Ti": 9.1, "Rh": 17.2, "Pd": 16.5}}, "ground_state": {"method": "r²SCAN", "program": "our DFT code", "energy_above_hull_meV_per_atom": 59, "magnetic_order": "none"}, "run_times": {"this_property": ["Our DFT code, r²SCAN single point with Bader charges (18 atoms, 441 k-points): 87 s on 4 vCPUs (Intel Xeon)."]}}